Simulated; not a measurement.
{"formula": "K2Pb(SeO3)2", "space_group": "R-3m", "property": "effective masses", "method": {"name": "r²SCAN without spin–orbit coupling or phonons, as the bare bands' conductivity masses, averaged over each edge's carriers at 300 K", "program": "The DFT code and BoltzTraP2 26.3.1"}, "notes": ["A carrier's mass is the harmonic mean over directions.", "The distance to the next band is the least at one k-point, among the states within 0.1 eV of the edge.", "Spin–orbit coupling on its heavy atoms can change the masses markedly.", "Coordinates of k are in the reciprocal axes of the conventional cell.", "The remaining notes are on the crystal's structure and ground state.", "The gap in r²SCAN is typically 20 to 30% too narrow, by our tests.", "With spin–orbit coupling a gap in r²SCAN is usually too narrow, so it needn't be nearer the real one than the gap without."], "caution": "Some of these results are doubtful; see the notes after them.", "values": {"electron_mass_mₑ": 0.49, "electron_masses_by_direction_mₑ": {"in the ab plane": 0.41, "along c": 0.77}, "electron_density_of_states_mass_mₑ": 0.5, "effective_density_of_conduction_states_at_300_K_per_cm3": 8.7e+18, "conduction_bottom_at": "zone-boundary point k = (0, 0, 1.5)", "distance_to_the_next_conduction_band_eV": 0.68, "hole_mass_mₑ": 3.4, "hole_masses_by_direction_mₑ": {"in the ab plane": 2.7, "along c": 7.4}, "hole_density_of_states_mass_mₑ": 11, "effective_density_of_valence_states_at_300_K_per_cm3": 8.6e+20, "valence_top_at": "near k = (0.29, 0.41, 0.55)", "distance_to_the_next_valence_band_eV": 0.53}, "structure": {"cell": {"a": 5.873, "c": 19.876}, "sites": [["K", "6c", 0, 0, 0.1961], ["Pb", "3a", 0, 0, 0], ["Se", "6c", 0, 0, 0.3863], ["O", "18h", 0.1519, 0.8481, 0.5784]], "relaxed_in": "r²SCAN", "starting_structure": "a calculated one, made by putting other elements into a structure from the Materials Project or the Crystallography Open Database and relaxing it with the learned potential PET-OMat"}, "ground_state": {"method": "r²SCAN", "program": "dft", "energy_above_hull_meV_per_atom": 19, "magnetic_order": "none"}, "notes_on_the_results": {"on_the_method": {"known_error": "We have no test on bands as narrow as its holes', whose masses depend strongly on the functional, and whose real carriers often hop as small polarons."}}, "run_times": {"this_property": ["r²SCAN single point with band energies, 3 runs (11 atoms, 4×4×4 k-mesh): from 7 s (bands at 1 k-point) to 12 s (bands at 32 k-points) on 4 vCPUs (Intel Xeon), summing to 29 s.", "r²SCAN single point with band energies, 4 runs (11 atoms, 4×4×4 k-mesh): from 8 s (bands at 216 k-points) to 22 s (bands at 320 k-points) on 16 vCPUs (Intel Xeon), summing to 60 s.", "BoltzTraP2, band interpolation and Boltzmann transport (11 atoms, 3 bands, 496 irreducible k-points): 12 s on 4 vCPUs (AMD EPYC).", "Together these used 19 vCPU-minutes."]}}